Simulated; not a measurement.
{"formula": "CeHf3O8", "space_group": "P1", "property": "thermal expansion", "method": {"name": "the quasi-harmonic approximation to first order (Grüneisen's relation), by finite displacements in r²SCAN", "program": "The DFT code for the forces and stresses, with our own scripts for the phonons and their sums", "known_error": "In our test of r²SCAN on 31 insulators without moments, mostly simple and all bonded in three dimensions, the mean coefficient near 300 K was typically 9% from the measured one, and nine in ten were within 20%, while the seven whose axes were compared, all uniaxial, were typically 1 × 10⁻⁶/K off along an axis and 4 at worst, which a crystal that expands more may exceed."}, "notes": ["The phonons are frozen waves at 4 special wavevectors, in supercells of up to 48 atoms, with the crystal pulled and pushed by up to 0.8%.", "The modes and the stiffness are kept as at 0 K, so above 300 K a real crystal's coefficient usually rises further than these do.", "The full quasi-harmonic approximation, which lets the crystal soften as it swells, tends to overshoot in insulators. Here the full approximation takes each frequency as a straight line in the strain. In our test on seven cubic crystals, a fifth to a third of its rise over the first-order value came from that simplification.", "The listed modes are at the volume of 0 K, and their Grüneisen parameters are for pressure from all sides. A single mode's is less sure than a group's, above all at a low frequency.", "Left out are defects, melting and other changes of phase, and any anharmonicity beyond the modes' shift with strain.", "A mean coefficient is over the directions, and at one temperature unless a range is named. The bulk moduli are Reuss's bound. Those at 0 and 300 K are the static lattice's at those temperatures' volumes, so they have only the softening that comes from swelling. The modes are grouped by frequency, and their Grüneisen parameters are weighted by heat capacity. Those, the thermal pressures and any compliances are at the volume of 0 K with zero-point motion, and the mean coefficient is the thermal pressure over three times the modulus there.", "Wavevectors q are in the reciprocal axes of the conventional cell.", "The values leave out spin–orbit coupling.", "The remaining notes are on the crystal's structure and ground state.", "The gap in r²SCAN is typically 20 to 30% too narrow, by our tests.", "With spin–orbit coupling a gap in r²SCAN is usually too narrow, so it needn't be nearer the real one than the gap without."], "structure": {"cell": {"a": 5.154, "b": 5.175, "c": 5.311, "alpha": 91.42, "beta": 90.39, "gamma": 91.58}, "sites": [["Ce", "1a", 0, 0, 0], ["Hf", "1a", 0.0246, 0.5139, 0.4563], ["Hf", "1a", 0.4815, 0.5132, 0.9538], ["Hf", "1a", 0.4838, 0.0194, 0.513], ["O", "1a", 0.2192, 0.2694, 0.705], ["O", "1a", 0.244, 0.7559, 0.74], ["O", "1a", 0.2951, 0.7592, 0.2535], ["O", "1a", 0.2996, 0.2706, 0.2233], ["O", "1a", 0.6626, 0.1782, 0.8456], ["O", "1a", 0.7218, 0.6904, 0.6495], ["O", "1a", 0.8116, 0.6293, 0.1434], ["O", "1a", 0.8166, 0.1615, 0.365]], "relaxed_in": "r²SCAN", "starting_structure": "an ordered model of a disordered alloy, made by putting other elements into a structure from the Materials Project or the Crystallography Open Database and relaxing it with the learned potential PET-OMat"}, "values": {"mean_linear_expansion_at_300_K_1e-6_per_K": 7.5, "expansion_by_axis_at_300_K_1e-6_per_K": {"a": 6.3, "b": 7.3, "c": 8.9}, "principal_expansions_at_300_K_1e-6_per_K": [4.8, 7.0, 10.6], "mean_linear_expansion_by_temperature_1e-6_per_K": {"100 K": 3.5, "200 K": 6.2, "300 K": 7.5, "400 K": 8.2, "500 K": 8.5, "700 K": 8.9, "1000 K": 9.1, "1300 K": 9.2}, "mean_linear_expansion_from_300_to_1000_K_1e-6_per_K": 8.7, "fully_quasi_harmonic_expansion_at_300_K_1e-6_per_K": 7.9, "mean_gruneisen_parameter_at_300_K": 1.67, "mean_frequency_by_third_of_the_modes_cm-1": {"lowest": 137, "middle": 323, "highest": 564}, "gruneisen_parameter_by_third_of_the_modes": {"lowest": 1.8, "middle": 1.8, "highest": 1.3}, "part_of_mean_expansion_by_third_of_the_modes_1e-6_per_K": {"lowest": 3.4, "middle": 2.8, "highest": 1.4}, "thermal_pressure_at_300_K_MPa_per_K": 4.6, "zero_point_swelling_percent_of_volume": 0.61, "volume_at_300_K_Å3_per_atom": 11.92, "density_at_300_K_g_per_cm3": 9.33, "static_bulk_modulus_GPa": 211, "bulk_modulus_at_0_K_GPa": 202, "bulk_modulus_at_300_K_GPa": 196, "heat_capacity_at_constant_pressure_at_300_K_J_per_K_mol_atoms": 19.7, "specific_heat_at_300_K_J_per_g_K": 0.294, "calculated_wavevectors": [{"at": "q = (0, 0, 1/4)", "percent_of_zone": 25.0, "modes_as_cm-1_and_gruneisen_parameter": [[42, 3.5], [49, 3.1], [89, 3.5], [101, 3.0], [107, 4.2], [121, 1.9], [134, 2.1], [142, 1.5], [153, 0.7], [167, 1.1], [201, 2.04], [218, 1.56], [232, 2.3], [244, 1.35], [252, 1.99], [260, 1.88], [285, 1.45], [295, 2.55], [321, 2.17], [336, 1.88], [345, 1.88], [362, 1.2], [395, 1.07], [403, 1.57], [441, 1.51], [466, 0.98], [497, 1.24], [511, 1.46], [543, 1.21], [554, 1.39], [583, 1.29], [610, 1.34], [633, 1.39], [640, 1.17], [685, 1.31], [705, 1.19]]}, {"at": "q = (0, 1/2, −1/4)", "percent_of_zone": 25.0, "modes_as_cm-1_and_gruneisen_parameter": [[80, 1.7], [87, 2.6], [100, 2.0], [104, 2.0], [125, 0.8], [128, 1.5], [152, 1.6], [155, 1.7], [171, 1.97], [185, 1.91], [194, 1.29], [202, 1.22], [227, 0.9], [228, 1.42], [250, 1.31], [267, 1.68], [294, 2.0], [330, 2.43], [345, 2.09], [356, 1.76], [371, 2.28], [382, 1.37], [402, 1.64], [426, 1.41], [435, 1.78], [470, 1.05], [485, 1.13], [503, 1.41], [536, 1.53], [541, 1.49], [560, 1.36], [567, 1.44], [634, 0.99], [659, 1.18], [678, 0.92], [701, 1.16]]}, {"at": "q = (1/2, 0, −1/4)", "percent_of_zone": 25.0, "modes_as_cm-1_and_gruneisen_parameter": [[74, 3.4], [89, 1.5], [96, 2.0], [107, 1.7], [121, 1.3], [131, 0.9], [156, 1.3], [162, 1.6], [173, 1.55], [184, 1.43], [194, 1.46], [201, 1.44], [221, 1.56], [228, 1.16], [258, 1.55], [267, 2.83], [288, 2.02], [314, 2.42], [329, 1.92], [343, 1.96], [367, 1.49], [386, 1.52], [397, 1.77], [419, 1.4], [436, 1.19], [459, 1.39], [492, 1.18], [509, 1.45], [522, 1.39], [531, 1.25], [551, 1.66], [575, 1.29], [612, 0.82], [670, 1.26], [692, 1.11], [729, 1.21]]}, {"at": "q = (1/2, −1/2, 1/4)", "percent_of_zone": 25.0, "modes_as_cm-1_and_gruneisen_parameter": [[83, 5.0], [88, 1.6], [101, 1.5], [108, 2.0], [117, 1.4], [124, 1.2], [130, 1.2], [138, 1.3], [177, 0.83], [196, 0.32], [204, 0.93], [220, 1.24], [236, 1.8], [245, 1.71], [265, 1.3], [300, 1.22], [325, 1.61], [341, 2.03], [353, 2.23], [362, 2.3], [391, 1.81], [399, 2.02], [424, 1.7], [435, 1.04], [456, 1.46], [469, 1.24], [487, 1.2], [494, 1.38], [505, 1.73], [516, 1.24], [528, 1.24], [536, 1.38], [622, 1.08], [664, 1.1], [675, 1.15], [705, 1.27]]}]}, "ground_state": {"method": "r²SCAN", "program": "dft", "energy_above_hull_meV_per_atom": 56, "magnetic_order": "none"}, "notes_on_the_results": {"notes": ["As a check, a set that samples the zone more coarsely (4 special wavevectors, in supercells of up to 24 atoms) gives a mean coefficient of 7.3 × 10⁻⁶/K and a mean Grüneisen parameter of 1.62. In one direction the two sets' coefficients differ by up to 0.8 × 10⁻⁶/K. Both sets were chosen from the lattice alone, since none of the learned potentials could guide the choice.", "In the coarser set of wavevectors, the Grüneisen parameters of the groups of modes differ by up to 0.12, and their mean frequencies by up to 3%.", "No mode at these wavevectors has a negative Grüneisen parameter.", "In so low a symmetry the expansion's principal directions needn't be the cell's axes. That of the lowest coefficient lies at 44° to a, 65° to b and 58° to c, and that of the highest at 70° to a, 64° to b and 33° to c. At the rate that holds at 300 K, α changes by +0.20°, β changes by +0.21° and γ changes by +0.01° for each 1000 K.", "In DFT the crystal has no imaginary mode at the wavevectors that were calculated for these numbers, at the volume that it has at rest. But in the learned potential PET-OMat, which relaxes the structure in place of DFT, the crystal has an imaginary mode of 35i cm⁻¹ at rest or under a slight strain. None of the distortions that DFT tried, frozen in with nothing relaxed, lowers its energy noticeably. If it has a very soft mode after all, so few wavevectors miss what that adds.", "A separate calculation of its harmonic spectrum, by frozen waves, found no imaginary mode at its own wavevectors."]}, "run_times": {"this_property": ["The learned potential PET-OMat, relaxation, and quasi-harmonic phonons in supercells (12-atom unit cell): 4.0 min on 4 vCPUs (AMD EPYC).", "The learned potential PET-OMat, search for soft phonons and shears in small supercells, with nothing relaxed (12-atom unit cell, 8 irreducible q-points): 42 s on 4 vCPUs (AMD EPYC).", "The learned potential PET-MAD, search for soft phonons and shears in small supercells, with nothing relaxed (12-atom unit cell, 8 irreducible q-points): 54 s on 4 vCPUs (AMD EPYC).", "r²SCAN single point, 3461 runs: from 23 s (24 atoms, 72 k-points) to 6.8 min (48 atoms, 48 k-points) on 16 vCPUs, summing to 79 h.", "r²SCAN single point, 124 runs (12 atoms, 150 k-points): 40 to 82 s each on 4 vCPUs (AMD EPYC), summing to 2.2 h.", "Together these used 1276 vCPU-hours."]}}